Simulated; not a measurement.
{"formula": "Cu2HgSnSe3S", "space_group": "Cm", "property": "plasma frequency and Fermi velocity", "method": {"name": "r²SCAN", "program": "The DFT code and BoltzTraP2 26.3.1", "known_error": "In our tests on 28 metals, its plasma frequencies missed the measured ones by 13% in the median and were mostly too high, most of all in the magnets Fe and FeSn, at 1.7 and 2.6 times the measured."}, "notes": ["The remaining notes are on the crystal's structure and ground state.", "r²SCAN puts Cu's and Ag's filled d levels too high, so such a compound's gap is typically 0.6 to 1.1 eV too narrow, and can close."], "caution": "Some of these results are doubtful; see the notes after them.", "values": {"plasma_frequency_eV": null, "rms_fermi_velocity_1e5_m_per_s": null, "resistivity_times_mean_free_path_1e-16_ohm_m2": null}, "structure": {"cell": {"a": 8.184, "b": 8.199, "c": 6.979, "beta": 125.59}, "sites": [["Cu", "4b", 0, 0.2355, 0], ["Hg", "2a", 0.4896, 0, 0.4817], ["Sn", "2a", 0.9986, 0, 0.4839], ["Se", "2a", 0.611, 0, 0.1989], ["Se", "4b", 0.1371, 0.243, 0.7716], ["S", "2a", 0.098, 0, 0.2106]], "relaxed_in": "r²SCAN", "starting_structure": "a calculated one from the Open Quantum Materials Database"}, "ground_state": {"method": "r²SCAN", "program": "dft", "energy_above_hull_meV_per_atom": 11, "magnetic_order": "none"}, "notes_on_the_results": {"notes": ["BoltzTraP2 interpolated the bands from 849 irreducible k-points. The sums over the Fermi surface are at 300 K, without spin–orbit coupling. The plasma frequency is Drude's, unscreened. All electrons are taken to have one mean free path λ, which isn't calculated. Correlations that make electrons heavier are left out. The figures below failed a check, so they are only a guide, and aren't given as values.", "The plasma frequency is 0.21 eV at 23° from the normal to the ab plane, 0.19 along b and 0.19 at 23° from a, with a root mean square of 0.20. The root-mean-square velocity is 2.93 × 10⁵ m/s.", "The resistivity times λ is 3900 × 10⁻¹⁶ Ω m² at 16° from the normal to the bc plane, 5000 along b and 5400 at 16° from c, with a harmonic mean of 4700. A product of over 999 isn't given as a value, since it is only rough, and the k-mesh's noise can make it far too low.", "With under 0.02 states per eV and atom at the Fermi level the sums are unsure, since the k-meshes may miss or misjudge such small pockets of carriers. The valence and conduction bands overlap by next to nothing, if at all, so the number of carriers depends strongly on the temperature.", "A plasma frequency under 0.2 eV may be mostly the k-mesh's noise."]}, "run_times": {"this_property": ["r²SCAN single point with band energies, 5 runs (8 atoms, 245 k-points): from 13 s (bands at 113 k-points) to 47 s (bands at 849 k-points) on 16 vCPUs, summing to 2.6 min.", "BoltzTraP2, band interpolation and Boltzmann transport, 3 runs (8 atoms, 4 bands): from 2 s (113 irreducible k-points) to 4 s (849 irreducible k-points) on 4 vCPUs (Intel Xeon), summing to 8 s.", "Together these used 42 vCPU-minutes."]}}